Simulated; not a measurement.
{"formula": "Co8Al", "space_group": "I4/mmm", "property": "shifts of the vibrations at Γ with pressure", "method": {"name": "harmonic modes at Γ, from force constants by displacements in r²SCAN, in cells with 2% less and more volume, with the shape and atoms relaxed, in the same magnetic order", "program": "The DFT code, with our own scripts for the modes and their slopes", "known_error": "In our only test on a metal, Sb, the slope was nearly twice the measured one, while in 14 insulators without moments, half of 62 measured slopes, all under 10 cm⁻¹ per GPa, were met within 0.4."}, "notes": ["A Grüneisen parameter is −d ln ν/d ln V, and a slope is that times the frequency over the bulk modulus, both at zero pressure and 0 K.", "In our tests on 20 non-magnetic metals in r²SCAN, 1.5 times the k-points along each axis changed the highest line's Grüneisen parameter by 3% or less in 18, and by 10 and 14% in the other two.", "In our tests, two codes' Grüneisen parameters differed by up to 0.15 for lines above 170 cm⁻¹, and mostly by up to 0.4 for those from 90 to 150, and none under 90 was compared.", "The k-points can move a metal's low modes far: in our tests a denser mesh raised one by half in one metal, and made a large imaginary one real in another.", "The remaining notes are on the crystal's structure and ground state.", "r²SCAN puts the magnetic metals Cr, Fe and Co too low in energy beside many of their compounds, so one that has been made can seem unstable, most of all where that element is among its competing phases.", "r²SCAN can give a metal moments that are too large, or that the real one lacks, and can choose the wrong order."], "caution": "Some of these results are doubtful; see the notes after them.", "values": {"highest_mode_slope_cm-1_per_GPa": 2.8, "highest_mode_gruneisen_parameter": 1.64, "least_gruneisen_parameter_of_modes_from_50_cm-1": 1.28, "modes": [{"frequency_cm-1": 181, "symmetry": "Eu", "allowed_in": "infrared", "gruneisen_parameter": 1.28, "slope_cm-1_per_GPa": 1.2, "kinetic_energy_and_motion": "Co 97%"}, {"frequency_cm-1": 181, "symmetry": "A2g", "allowed_in": "neither Raman nor infrared", "gruneisen_parameter": 1.53, "slope_cm-1_per_GPa": 1.4, "kinetic_energy_and_motion": "Co 100%"}, {"frequency_cm-1": 183, "symmetry": "A2u", "allowed_in": "infrared", "gruneisen_parameter": 1.28, "slope_cm-1_per_GPa": 1.2, "kinetic_energy_and_motion": "Co 87%"}, {"frequency_cm-1": 186, "symmetry": "B2g", "allowed_in": "Raman", "gruneisen_parameter": 1.39, "slope_cm-1_per_GPa": 1.3, "kinetic_energy_and_motion": "Co 100%"}, {"frequency_cm-1": 190, "symmetry": "B1u", "allowed_in": "neither Raman nor infrared", "gruneisen_parameter": 1.36, "slope_cm-1_per_GPa": 1.3, "kinetic_energy_and_motion": "Co 100%"}, {"frequency_cm-1": 199, "symmetry": "Eu", "allowed_in": "infrared", "gruneisen_parameter": 1.3, "slope_cm-1_per_GPa": 1.3, "kinetic_energy_and_motion": "Co 87%"}, {"frequency_cm-1": 204, "symmetry": "Eg", "allowed_in": "Raman", "gruneisen_parameter": 1.36, "slope_cm-1_per_GPa": 1.4, "kinetic_energy_and_motion": "Co 100%"}, {"frequency_cm-1": 205, "symmetry": "B1g", "allowed_in": "Raman", "gruneisen_parameter": 1.28, "slope_cm-1_per_GPa": 1.3, "kinetic_energy_and_motion": "Co 100%"}, {"frequency_cm-1": 210, "symmetry": "A2g", "allowed_in": "neither Raman nor infrared", "gruneisen_parameter": 1.37, "slope_cm-1_per_GPa": 1.5, "kinetic_energy_and_motion": "Co 100%"}, {"frequency_cm-1": 243, "symmetry": "A1g", "allowed_in": "Raman", "gruneisen_parameter": 1.91, "slope_cm-1_per_GPa": 2.4, "kinetic_energy_and_motion": "Co 100%"}, {"frequency_cm-1": 252, "symmetry": "B2g", "allowed_in": "Raman", "gruneisen_parameter": 2.03, "slope_cm-1_per_GPa": 2.6, "kinetic_energy_and_motion": "Co 100%"}, {"frequency_cm-1": 257, "symmetry": "Eg", "allowed_in": "Raman", "gruneisen_parameter": 1.77, "slope_cm-1_per_GPa": 2.3, "kinetic_energy_and_motion": "Co 100%"}, {"frequency_cm-1": 263, "symmetry": "Eu", "allowed_in": "infrared", "gruneisen_parameter": 1.89, "slope_cm-1_per_GPa": 2.5, "kinetic_energy_and_motion": "Co 97%"}, {"frequency_cm-1": 268, "symmetry": "B2u", "allowed_in": "neither Raman nor infrared", "gruneisen_parameter": 1.72, "slope_cm-1_per_GPa": 2.4, "kinetic_energy_and_motion": "Co 100%"}, {"frequency_cm-1": 275, "symmetry": "B1g", "allowed_in": "Raman", "gruneisen_parameter": 1.66, "slope_cm-1_per_GPa": 2.3, "kinetic_energy_and_motion": "Co 100%"}, {"frequency_cm-1": 278, "symmetry": "A1g", "allowed_in": "Raman", "gruneisen_parameter": 1.88, "slope_cm-1_per_GPa": 2.7, "kinetic_energy_and_motion": "Co 100%"}, {"frequency_cm-1": 330, "symmetry": "Eu", "allowed_in": "infrared", "gruneisen_parameter": 1.7, "slope_cm-1_per_GPa": 2.9, "kinetic_energy_and_motion": "Al 76%, Co 24%"}, {"frequency_cm-1": 333, "symmetry": "A2u", "allowed_in": "infrared", "gruneisen_parameter": 1.64, "slope_cm-1_per_GPa": 2.8, "kinetic_energy_and_motion": "Al 82%, Co 18%"}], "bulk_modulus_GPa": 196, "percent_change_of_axes_for_1_percent_of_volume": {"a": 0.33, "c": 0.34}}, "structure": {"cell": {"a": 7.509, "c": 3.536}, "sites": [["Co", "8h", 0.3285, 0.3285, 0], ["Co", "8i", 0.3389, 0, 0], ["Al", "2a", 0, 0, 0]], "relaxed_in": "r²SCAN", "starting_structure": "a calculated one from the Alexandria database"}, "ground_state": {"method": "r²SCAN", "program": "dft", "energy_above_hull_meV_per_atom": 50, "magnetic_order": "ferromagnetic"}, "notes_on_the_results": {"notes": ["If it's really a metal, free electrons largely hide the infrared lines.", "A separate calculation of its harmonic spectrum, by frozen waves, found no imaginary mode at its own wavevectors."]}, "run_times": {"this_property": ["r²SCAN relaxation in a fixed cell, 7 runs (9 atoms, 1,029 k-points, spin-polarised): from 15 s (1 step) to 27 s (3 steps) on 16 vCPUs (AMD EPYC), summing to 2.3 min.", "r²SCAN finite-difference Γ-point phonons with their ground state, 3 runs (9 atoms, 1,029 k-points, spin-polarised): 9.9 to 11 min each on 16 vCPUs (Intel Xeon), summing to 31 min.", "Together these used 8.9 vCPU-hours."]}}